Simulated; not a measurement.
{"formula": "NaScSn2F8", "space_group": "P-1", "property": "Bader charges", "method": {"name": "r²SCAN+rVV10, with Bader's analysis of the density", "program": "our DFT code", "known_error": "In our tests on over 100 crystals, our DFT code's and VASP's mean charges of an element differed by 0.01 e in the median, and by about 0.3 e at most, in perchlorates, where our DFT code's match a calculation with all the electrons."}, "notes": ["A Bader charge is not an oxidation state: in a salt it's usually smaller, and in an alloy it also counts how the atoms share the space.", "Our own script averages the atoms' charges, and gives any maximum of the density on a bond between two like atoms of a non-metal or metalloid to those atoms.", "The values leave out spin–orbit coupling.", "The remaining notes are on the crystal's structure and ground state.", "The gap of a halide in r²SCAN+rVV10 is typically 25 to 35% too narrow, by our tests."], "caution": "The crystal's structure or ground state is in some doubt; see the notes after the results.", "structure": {"cell": {"a": 5.396, "b": 5.428, "c": 7.763, "alpha": 68.37, "beta": 65.52, "gamma": 77.71}, "sites": [["Na", "1a", 0, 0, 0], ["Sc", "1b", 0, 0, 0.5], ["Sn", "2i", 0.4185, 0.4718, 0.8008], ["F", "2i", 0.3477, 0.2038, 0.358], ["F", "2i", 0.0729, -0.1342, 0.7517], ["F", "2i", 0.2337, 0.6826, 0.4292], ["F", "2i", 0.3033, 0.6691, 0.0451]], "relaxed_in": "r²SCAN+rVV10", "starting_structure": "a calculated one from the Alexandria database"}, "values": {"mean_charges_e": {"Na": 0.89, "Sc": 2.26, "Sn": 1.61, "F": -0.8}, "mean_basin_volumes_Å3": {"Na": 8.5, "Sc": 8.2, "Sn": 24.0, "F": 15.9}}, "ground_state": {"method": "r²SCAN+rVV10", "program": "our DFT code", "energy_above_hull_meV_per_atom": 50, "magnetic_order": "none"}, "notes_on_the_results": {"notes": ["The remaining notes are on the crystal's structure and ground state.", "The crystal's relaxation moved far from the starting structure.", "The crystal's strongest bonds, judged by their lengths, formed layers before its relaxation, and now form a three-dimensional network."]}, "run_times": {"this_property": ["Our DFT code, r²SCAN+rVV10 single point with Bader charges (12 atoms, 245 k-points): 15 s on 16 vCPUs (Intel Xeon)."]}}